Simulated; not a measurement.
{"what": "The passage of one Bi atom through monolayer 1H-MoSe₂ with O in place of one Se of the upper face.", "series": ["Metals through monolayer 1H-MoSe₂ with O in place of one Se of the upper face (the metal changes)", "Bi through openings in monolayer 1H-MoSe₂ (the opening changes)", "Bi through sheets with O in place of one chalcogen of the upper face (the sheet changes)"], "method": "Plane-wave PAW DFT in our DFT code, with a smooth cutoff about 540 eV, Gaussian smearing of 0.01 eV, a dipole correction and a search for lower electronic states at each minimum and top. Structures, and every value that names no other method, are from r²SCAN+rVV10 on Γ alone, at its own lattice constant. The values of HSE06+rVV10, rev-vdW-DF2, RPBE are single points at those structures, and not their own minima or saddles. HSE06's rVV10 has our DFT code's own fitted damping. RPBE has no dispersion. Each value under energies includes the change that r²SCAN+rVV10 gave on a Γ-centred 3×3 k-mesh. The periodic cell is neutral, with one guest, and the sheet free-standing, with no substrate, metal film or field. Energies are static, with no zero-point or thermal terms, and with collinear spin and no spin–orbit coupling.", "search": "The learned potential PET-MAD-S 1.6 proposed the structures: it dropped the atom on up to ten spots of each face (or of one, where they're alike) and put it at 16 random places in the sheet, all within 2.5 Å of the defect's middle, and relaxed 14 ways through, of which 3 had their minima relaxed in DFT. The minima and tops given here were then relaxed in r²SCAN+rVV10, with every atom free and the cell fixed, the tops by a climbing elastic band. The atom was also dropped into the widest channel in r²SCAN+rVV10 itself. The path is the lowest over all those hops, which may be joined through copies by symmetry. Hops that looked far lower than the highest weren't climbed. No path was tried on which the atom stays behind in place of one of the sheet's, so a lower route may exist.", "lab_check": "The barriers are unchecked, as we found no measured one for a metal's passage through a known opening. Against related measurements, mostly on supported sheets or bulk crystals, r²SCAN+rVV10 missed two of our marks. Taking a top under the free atom's energy plus 0.3 eV as passable, it gave 4 of 5 reported outcomes (3 of them inferred with DFT's help), but not the only one that was blocked, Au at bilayer silica. For K on graphene it gave a binding 46% (0.46 eV) stronger, and a height just over 7% lower, than those on graphite, against marks of 25% and 7%. It met our marks on 6 bond lengths in graphene's holes (1.2% off on average; 4 are EXAFS fits of N-doped carbon powders) and on adatoms' sites and magnetism (5 of 6 right, but not Co's site).", "known_errors": "The search can miss a lower path or minimum. A second one, with other random starts and twice the effort, moved 5 of 58 random cases' barriers by over 0.1 eV: one down by 0.4 eV (53%), and four up by 8 to 14%. Another learned potential led DFT to a barrier over 0.1 eV lower in 2 of 27 (by 4 to 5%), and to such a deeper minimum in 1 of 28 (by 7% of its binding). Cells about twice as large moved 10 barriers by 0.05 eV on average (1.5% of their mean, but 45% of the smallest), and their binding energies by up to 7%, though the cases that depend most on the k-mesh weren't among them. In 4 cases VASP, on the same structures, differed by up to 0.02 eV in the barrier (at most 8%) and up to 0.13 eV in the binding energy (29% of that one).", "definitions": "A minimum counts if the guest has pulled none of the sheet's atoms from its place and lies within 3.3 Å of the defect's axis, or else only where no other was found. A landing is the lowest such one that an atom dropped from that side relaxed into, which can lie within the sheet, or at which the proposed paths stopped at over 2.2 Å from the middle on that side, if the way from there has the same top. A barrier is the path's top over that landing, so it leaves out the energy to get away again afterwards. The binding energy is the free atom's and the empty sheet's, less that of the deepest minimum that counts, which needn't lie on the path. A height is over the sheet's middle plane, as that lies about the atom. The solid metal is rhombohedral Bi.", "empty_sheet": {"cell": "Mo27Se53O1", "unstrained_lattice_constant_A": 3.304, "faces_are_alike": false, "widest_straight_channel_radius_to_the_nuclei_A": 1.83, "cell_moment_muB": {"r²SCAN+rVV10": 0.0, "HSE06+rVV10": 0.0, "rev-vdW-DF2": 0.0, "RPBE": 0.0}, "highest_filled_and_lowest_empty_level_from_the_upper_vacuum_eV": {"r²SCAN+rVV10": [-5.63, -4.09], "HSE06+rVV10": [-5.86, -3.95]}, "about": "This is the lowest form that was found from starts near the plain cut. One whose atoms have hopped to other sites could be lower.", "largest_move_as_the_opening_relaxed_A": 0.25}, "free_atom_moment_muB": {"r²SCAN+rVV10": 3.0, "HSE06+rVV10": 3.0, "rev-vdW-DF2": 3.0, "RPBE": 3.0}, "outcome": "In r²SCAN+rVV10 the cell's moment is 3 μB at the upper landing and 1 at the top, so the barrier assumes that the spin changes freely on the way.", "energies": {"barrier_from_above_eV": {"r²SCAN+rVV10": 5.38, "HSE06+rVV10": 4.66, "rev-vdW-DF2": 4.98, "RPBE": 5.4}, "barrier_from_below_eV": {"r²SCAN+rVV10": 5.19, "HSE06+rVV10": 4.47, "rev-vdW-DF2": 4.79, "RPBE": 5.42}, "binding_energy_eV": {"r²SCAN+rVV10": 0.51, "HSE06+rVV10": 0.56, "rev-vdW-DF2": 0.56, "RPBE": -0.06}, "top_over_the_free_atom_eV": {"r²SCAN+rVV10": 4.87, "HSE06+rVV10": 4.1, "rev-vdW-DF2": 4.42, "RPBE": 5.46}, "deepest_minimum_over_the_solid_metal_eV": {"r²SCAN+rVV10": 2.04}, "top_over_the_solid_metal_eV": {"r²SCAN+rVV10": 7.42}, "deepest_minimum_over_an_adatom_on_the_perfect_sheet_eV": {"r²SCAN+rVV10": -0.18, "HSE06+rVV10": -0.17, "rev-vdW-DF2": -0.17, "RPBE": 0.02}, "top_over_an_adatom_on_the_perfect_sheet_eV": {"r²SCAN+rVV10": 5.2, "HSE06+rVV10": 4.49, "rev-vdW-DF2": 4.81, "RPBE": 5.42}}, "agreement": {"barrier_from_above": "The 4 functionals span 0.74 eV (14% of r²SCAN+rVV10's value), and agree on the sign.", "binding_energy": "The 4 functionals span 0.62 eV (122% of r²SCAN+rVV10's value), and differ in sign.", "top_over_the_free_atom": "The 4 functionals span 1.36 eV (28% of r²SCAN+rVV10's value), and agree on the sign."}, "rates": {"about": "log₁₀ of the passages a second of an atom at the upper landing, by Arrhenius's law with an assumed, and not calculated, attempt frequency of 10¹³ per second. It leaves out getting away on the far side, and the atom's leaving by easier ways.", "at_100_C": {"r²SCAN+rVV10": -59.7, "HSE06+rVV10": -49.9, "rev-vdW-DF2": -54.3, "RPBE": -59.9, "spread_in_decades": 10.0}, "at_400_C": {"r²SCAN+rVV10": -27.3, "HSE06+rVV10": -21.9, "rev-vdW-DF2": -24.3, "RPBE": -27.4, "spread_in_decades": 5.5}}, "landing_from_above": {"height_A": 4.01, "nearest_neighbours_A": {"O": [2.92]}, "guest_hirshfeld_moment_muB": 2.46, "guest_bader_charge_e": 0.19, "largest_move_of_a_sheet_atom_A": 0.01, "cell_moment_muB": {"r²SCAN+rVV10": 3.0, "HSE06+rVV10": 3.0, "rev-vdW-DF2": 3.0, "RPBE": 3.0}, "highest_filled_and_lowest_empty_level_from_the_upper_vacuum_eV": {"r²SCAN+rVV10": [-5.13, -4.07], "HSE06+rVV10": [-5.32, -3.94]}}, "landing_from_below": {"height_A": -4.7, "nearest_neighbours_A": {"Se": [3.55, 3.56, 3.64]}, "guest_hirshfeld_moment_muB": 2.58, "guest_bader_charge_e": 0.11, "largest_move_of_a_sheet_atom_A": 0.01, "cell_moment_muB": {"r²SCAN+rVV10": 3.0, "HSE06+rVV10": 3.0, "rev-vdW-DF2": 3.0, "RPBE": 3.0}, "highest_filled_and_lowest_empty_level_from_the_upper_vacuum_eV": {"r²SCAN+rVV10": [-5.28, -4.09], "HSE06+rVV10": [-5.48, -3.96]}}, "top_of_the_path": {"height_A": -1.24, "nearest_neighbours_A": {"O": [2.58], "Se": [2.59, 2.67], "Mo": [2.68, 2.88]}, "guest_hirshfeld_moment_muB": 0.16, "guest_bader_charge_e": 0.66, "sheet_bonds_opened": ["Mo–O from 2.06 to 3.84 Å", "Mo–Se from 2.54 to 5.13 Å"], "sheet_bonds_made": ["Mo–Se from 4.30 to 2.78 Å", "Mo–Se from 4.24 to 2.62 Å"], "largest_move_of_a_sheet_atom_A": 1.67, "cell_moment_muB": {"r²SCAN+rVV10": 1.0, "HSE06+rVV10": 1.0, "rev-vdW-DF2": 1.0, "RPBE": 1.0}, "highest_filled_and_lowest_empty_level_from_the_upper_vacuum_eV": {"r²SCAN+rVV10": [-5.0, -4.56], "HSE06+rVV10": [-5.26, -4.43]}, "energy_of_bending_the_sheet_alone_eV": 6.64}, "path": {"about": "From above to below, in r²SCAN+rVV10, without the finer mesh. Energies count from the landing from above, and the images' include the smearing's entropy.", "steps": [{"minimum_eV": 0.0, "height_A": 4.01, "nearest_neighbours_A": {"O": [2.92]}}, {"hop": "climbed", "top_eV": 5.35, "images_height_A": [4.01, 2.56, 0.46, -1.24, -2.86, -4.25, -4.26, -4.22, -4.32], "images_eV": [0.0, 1.11, 4.86, 5.35, 2.76, 0.54, 0.56, 0.46, 0.49], "images_cell_moment_muB": [3.0, 1.0, 1.0, 1.0, 1.0, 1.0, 1.0, 1.0, 1.0]}, {"minimum_eV": 0.49, "height_A": -4.32, "nearest_neighbours_A": {"Se": [2.6]}}, {"hop": "not climbed, as it looked far lower than the highest"}, {"minimum_eV": 0.19, "height_A": -4.7, "nearest_neighbours_A": {"Se": [3.55, 3.56, 3.64]}}], "crosses_this_far_from_the_axis_A": 1.2, "higher_paths_tops_eV": [5.7, 6.01]}, "structures": {"about": "Cartesian positions in Å, from r²SCAN+rVV10, of the guest and of 24 of the sheet's atoms about its way.", "cell": [[14.866, 8.583, 0.0], [-14.866, 8.583, 0.0], [0.0, 0.0, 17.0]], "empty": ["Mo 3.28 -1.89 -0.03", "Mo 1.55 0.89 -0.09", "Se 3.20 0.01 1.62", "Se 3.30 0.01 -1.68", "Se -4.94 2.85 1.67", "Mo -1.55 0.89 -0.10", "O 0.00 0.00 0.93", "Se 0.00 0.00 -1.90", "Mo -3.29 3.79 0.00", "Se -1.61 2.77 1.62", "Se -1.66 2.85 -1.68", "Mo 0.00 3.79 -0.03", "Se 1.61 2.77 1.62", "Se 1.66 2.85 -1.68", "Mo 3.29 3.79 0.00", "Mo -3.28 -1.90 -0.03", "Se -1.59 -2.78 1.62", "Se -1.64 -2.86 -1.68", "Mo 0.00 -1.78 -0.10", "Se 1.59 -2.78 1.62", "Se 1.64 -2.86 -1.68", "Mo -4.93 0.96 0.00", "Se -3.20 0.01 1.62", "Se -3.30 0.01 -1.68"], "landing_from_above": ["Bi -0.01 0.01 3.85", "Mo 3.28 -1.89 -0.02", "Mo 1.55 0.89 -0.10", "Se 3.20 0.01 1.62", "Se 3.30 0.01 -1.69", "Se -4.94 2.85 1.67", "Mo -1.55 0.89 -0.10", "O 0.00 0.00 0.93", "Se 0.00 0.00 -1.91", "Mo -3.30 3.79 0.00", "Se -1.61 2.76 1.62", "Se -1.66 2.85 -1.69", "Mo 0.00 3.79 -0.03", "Se 1.61 2.76 1.62", "Se 1.66 2.85 -1.69", "Mo 3.30 3.79 0.00", "Mo -3.28 -1.89 -0.02", "Se -1.59 -2.77 1.62", "Se -1.64 -2.87 -1.69", "Mo 0.00 -1.79 -0.10", "Se 1.59 -2.77 1.62", "Se 1.64 -2.87 -1.69", "Mo -4.93 0.96 0.00", "Se -3.20 0.01 1.62", "Se -3.30 0.01 -1.69"], "landing_from_below": ["Bi -0.01 2.26 -4.77", "Mo 3.28 -1.90 -0.03", "Mo 1.55 0.89 -0.10", "Se 3.20 0.01 1.62", "Se 3.30 0.01 -1.69", "Se -4.94 2.85 1.67", "Mo -1.55 0.89 -0.10", "O 0.00 0.00 0.92", "Se 0.00 -0.01 -1.91", "Mo -3.30 3.79 0.01", "Se -1.61 2.77 1.62", "Se -1.67 2.85 -1.69", "Mo 0.00 3.79 -0.03", "Se 1.61 2.77 1.62", "Se 1.67 2.85 -1.69", "Mo 3.30 3.79 0.01", "Mo -3.28 -1.90 -0.03", "Se -1.59 -2.78 1.62", "Se -1.64 -2.86 -1.68", "Mo 0.00 -1.79 -0.09", "Se 1.59 -2.78 1.62", "Se 1.64 -2.86 -1.68", "Mo -4.93 0.96 0.00", "Se -3.20 0.01 1.62", "Se -3.30 0.01 -1.69"], "top_of_the_path": ["Bi -0.83 1.03 -1.55", "Mo 3.43 -1.97 -0.10", "Mo 1.80 0.74 -0.43", "Se 3.23 -0.03 1.50", "Se 3.66 -0.10 -1.83", "Se -4.86 2.79 1.65", "Mo -3.00 1.72 -0.12", "O 0.28 -0.22 0.42", "Se 0.83 -0.69 -2.54", "Mo -3.31 4.23 0.05", "Se -1.60 2.98 1.51", "Se -1.81 3.49 -1.94", "Mo 0.03 3.94 -0.20", "Se 1.55 2.62 1.35", "Se 1.75 2.90 -1.88", "Mo 3.30 3.75 -0.08", "Mo -3.36 -1.95 -0.07", "Se -1.48 -2.65 1.47", "Se -1.66 -2.88 -1.76", "Mo 0.24 -1.98 -0.35", "Se 1.68 -2.81 1.53", "Se 1.93 -3.16 -1.78", "Mo -5.31 0.71 0.07", "Se -3.37 -0.04 1.60", "Se -3.71 -0.13 -1.78"]}, "run_times": ["relaxation with r²SCAN+rVV10 in our DFT code (3 atoms): 7 s on 8 vCPUs (AMD EPYC).", "starting structures, relaxed by the learned potential PET-MAD-S 1.6 (81 atoms): 52 s on 4 vCPUs (AMD EPYC).", "r²SCAN+rVV10 relaxations in our DFT code, with searches for lower electronic states, 17 runs (81 to 82 atoms): 172 to 2,379 s each on 16 vCPUs (AMD EPYC, AMD EPYC 9755, Intel Xeon).", "a search for resting places and paths, by the learned potential PET-MAD-S 1.6 (82 atoms): 2,145 s on 8 vCPUs (AMD EPYC).", "r²SCAN+rVV10 climbing elastic band in our DFT code, with a search for lower electronic states at its top, 5 runs (82 atoms): 4,756 to 9,244 s each on 16 vCPUs (Intel Xeon).", "single points in our DFT code, with searches for lower electronic states, by r²SCAN+rVV10, rev-vdW-DF2, RPBE, 5 runs (1 to 82 atoms): 77 to 2,910 s each on 16 vCPUs (AMD EPYC, AMD EPYC 9755).", "HSE06+rVV10 single point in our DFT code, started from r²SCAN+rVV10's, with searches for lower electronic states, 3 runs (82 atoms): 61 to 92 s each on one H100.", "single points in our DFT code, with searches for lower electronic states, by r²SCAN+rVV10 (81 atoms): 611 s on 16 vCPUs (AMD EPYC 9755).", "HSE06+rVV10 single point in our DFT code, started from r²SCAN+rVV10's, with searches for lower electronic states, 2 runs (1 to 81 atoms): 13 to 54 s each on one H200.", "r²SCAN+rVV10 relaxation of the solid metal in our DFT code (2 atoms): 20 s on 8 vCPUs (AMD EPYC)."]}